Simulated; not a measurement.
{"formula": "RuSb", "space_group": "Pnma", "property": "pair of antisites", "of": {"defect": "Ru and Sb on each other's sites", "charge": 0}, "method": {"name": "r²SCAN supercell, relaxed in a fixed cell", "program": "dft", "known_error": "It wasn't checked against measurement; in seven tests a larger cell changed it by up to 0.34 eV, and may change it by more where the two atoms aren't neighbours or leave their sites."}, "notes": ["Two nearby atoms of unlike elements, from among Ru and Sb, were exchanged in a supercell of 48 atoms that repeats every 9.6 Å, and all atoms were relaxed in the fixed cell.", "The values leave out spin–orbit coupling."], "structure": {"cell": {"a": 5.885, "b": 3.807, "c": 6.607}, "sites": [["Ru", "4c", 0.0049, 0.25, 0.2077], ["Sb", "4c", 0.2008, 0.25, 0.5818]], "relaxed_in": "r²SCAN", "starting_structure": "a measured one from the Crystallography Open Database"}, "values": {"energy_to_exchange_two_nearby_atoms_eV": 2.63}, "ground_state": {"method": "r²SCAN", "program": "dft", "energy_above_hull_meV_per_atom": 65, "magnetic_order": "none"}, "notes_on_the_results": {"notes": ["The cheapest pair is Ru–Sb (2.62 Å), whose exchange takes 2.63 eV.", "The mean distance to the atoms that were nearest to each site goes from 2.68 to 3.08 Å with Sb on Ru's site and from 2.68 to 2.65 Å with Ru on Sb's site. The distances that shorten by 0.4 Å or more, to under 3.6 Å, are 2 Ru–Sb from 3.34 to 2.65 Å and 1 Ru–Sb from 3.69 to 3.01 Å. Besides, 1 Sb and 1 Ru move by 0.7 to 0.9 Å.", "The exchanged atoms' moments: Ru +0.3 μB, against +0.0 on its own site. Each is counted in a sphere whose size follows the atom's shortest bond, so part of a change can come from that. It has a moment of 0.84 μB.", "A learned potential (PET-OMat) gave DFT its first guesses, and found no other low minimum by pushing the atoms around this pair, leaving aside any in which it goes back. Also relaxed: Ru–Sb (2.70 Å), 0.17 eV higher. Further pairs were relaxed only with that potential, which puts Ru–Sb (2.65 Å) and Ru–Sb (2.73 Å) higher, though it can misrank them."]}, "run_times": {"this_property": ["The learned potential PET-OMat, relaxations of a supercell with an antisite pair (48 atoms, 4 defect positions): 27 s on 16 vCPUs (Intel Xeon).", "r²SCAN relaxation in a fixed cell, 4 runs (48 atoms, 18 k-points): from 4.2 min (5 steps) to 15 min (9 steps) on 16 vCPUs (AMD EPYC), summing to 40 min.", "r²SCAN single point, 4 runs: from 78 s (8 atoms, 1,080 k-points) to 5.2 min (48 atoms, 18 k-points, spin-polarised) on 16 vCPUs (AMD EPYC), summing to 15 min.", "r²SCAN single point (8 atoms, 108 k-points): 24 s on 4 vCPUs (Intel Xeon).", "r²SCAN single point (48 atoms, 180 k-points, spin-polarised): 33 min on 32 vCPUs (AMD EPYC).", "Together these used 32 vCPU-hours.", "Its runs, timed or not, include those on the perfect crystal."]}}